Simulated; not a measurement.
{"formula": "SrCa2O3", "space_group": "P-3m1", "property": "large polarons", "method": {"name": "r²SCAN, by Fröhlich's model and Feynman's solution of it, from the band masses, the Born charges and the vibrations at Γ", "program": "dft", "known_error": "In our tests on six simple semiconductors and halides, the electrons' coupling lay within 20% of the value that follows from measurements in five (listed by Devreese, arXiv:cond-mat/0004497) and was half of it in CuCl (whose measured phonon we took from memory), and holes, edges of d or f bands and compounds of Pb, Bi or Po weren't tested."}, "notes": ["Masses are in electron masses, at the polar phonons' energy from each band edge, and α is the Fröhlich coupling. The model leaves out short-range forces, which can trap a carrier whatever its α.", "The remaining notes are on the crystal's structure and ground state.", "The gap in r²SCAN is typically 20 to 30% too narrow, by our tests."], "structure": {"cell": {"a": 3.474, "c": 8.536}, "sites": [["Sr", "1a", 0, 0, 0], ["Ca", "2d", "1/3", "2/3", 0.3401], ["O", "1b", 0, 0, 0.5], ["O", "2d", "1/3", "2/3", 0.8198]], "relaxed_in": "r²SCAN", "starting_structure": "a calculated one from the Open Quantum Materials Database"}, "values": {"electron_frohlich_coupling": 2.41, "electron_polaron_binding_meV": 163, "electron_polaron_mass_m_e": 0.94, "hole_frohlich_coupling": 3.91, "hole_polaron_binding_meV": 271, "hole_polaron_mass_m_e": 3.7, "mean_longitudinal_polar_phonon_meV": 66}, "ground_state": {"method": "r²SCAN", "program": "dft", "energy_above_hull_meV_per_atom": 25, "magnetic_order": "none"}, "notes_on_the_results": {"notes": ["ε∞ is 3.54 and ε₀ is 15.3, and 1/ε∞ − 1/ε₀, as a mean over directions, is 0.217. The longitudinal polar modes that screen most lie at about 66 meV.", "Electrons, at M: the conductivity mass is 0.55, and α uses ⟨√m⟩² = 0.59. Summed over the polar modes, α is 2.41, and with a mean phonon of 66 meV the length √(ħ/2mω) is 9.9 Å. The polaron is bound by 163 meV, and its mass is 0.94. By direction and band, the masses run from about 0.42 to 1.3 or more, so one mass stands for them only roughly.", "Holes, at Γ: the conductivity mass is 1.4, and α uses ⟨√m⟩² = 1.6, over 3 bands. Summed over the polar modes, α is 3.91, and with a mean phonon of 66 meV the length √(ħ/2mω) is 6.1 Å. The polaron is bound by 271 meV, and its mass is 3.7. The bands' mixing, which is left out, would make the polaron heavier. By direction and band, the masses run from about 0.42 to 3.0 or more, so one mass stands for them only roughly."]}, "run_times": {"this_property": ["r²SCAN DFPT Γ-point phonons, permittivity and Born charges with their ground state (6 atoms, 144 k-points, further k-points of its own for the field's response): 31 s on 4 vCPUs (AMD EPYC).", "r²SCAN single point with band energies, 2 runs (6 atoms, 144 k-points): 9 s (bands at 56 k-points) and 10 s (bands at 98 k-points) on 4 vCPUs (AMD EPYC).", "Together these used 3.3 vCPU-minutes."]}}